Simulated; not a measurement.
{"material": "amorphous SiO₂/largely crystalline HfO₂ with an oxide layer of 75% Al and 25% Ho", "family": "dipole layers between amorphous silica and largely crystalline hafnia", "design": {"dopant": "Al", "codopant": "Ho", "share": 25}, "added_cations_1e14_per_cm2": {"Al": 5.44, "Ho": 1.81}, "method": "Learned potentials made this structure. NEP89 quenched the two films, and PET-MAD relaxed them, and then, with every mass set to 25 u, melted the middle of the stack at 5000 K, held it at 3200 K for 4.5 ps, cooled it to 1400 K in 9 ps and then to 100 K, and relaxed it. r²SCAN in our DFT code at 500 eV (PAW, Γ point, dipole correction) then relaxed it for up to 12 steps, towards 0.12 eV/Å. Atoms tagged 0 stayed where the potentials put them, and those tagged 2 moved as one body. The undoped stacks' and crystalline oxides' values were calculated beforehand in our DFT code, with the same PAW files. A threshold shift is the vacuum step of a blank, which is the same stack with a layer of HfO₂, less this stack's. The learned potential is poor for open 4f shells, so it melted Y in place of Ho, and only the DFT relaxation tells the two apart. There Ho is trivalent, with its 4f electrons held in the core, so their levels are left out of the gap.", "check_against_measurements": "This method missed its check: for six elements, differences between mean shifts were 0.32 V off, where 0.25 was allowed and predicting no change gives 0.44. That supports a large change's direction, and not its size. The other quantities are unchecked. Measured with Al alone, in other stacks: +40 mV for each 10¹⁴/cm² (Suarez-Segovia et al., IEEE Electron Device Letters), and +0.12 V for 0.56 nm of its oxide (Zheng et al., IEEE Transactions on Electron Devices, 2022). No measured shift was compared for Ho.", "limits": "There is no silicon channel, gate metal or fixed charge, and the layer was put at the interface by hand. The potentials have no explicit long-range electrostatics. PET-MAD's energies favour large dipoles more than r²SCAN's do, so it probably exaggerates differences between layers. The slab's free faces can set its gap. The melt's height is fixed by an assumed volume for each oxide, which the added thickness mostly repeats.", "note": "This is one small glass. Its step scatters from glass to glass by 0.6 to 1.2 V, depending on the layer, so only the mean of many is a prediction. A state's shares are as our DFT code divides it among the atoms, and another division would give other shares.", "caution": "Some of these results are doubtful; see the notes after them.", "zero_of_the_shifts": "The blank only adds HfO₂ to HfO₂, which should shift nothing, yet its vacuum step lies 0.26 ± 0.05 V from that of the stack with no layer, for an unknown cause. So the zero of these shifts is unsure by about that much, and those from the blank were mostly more negative than the measured ones.", "threshold_shift_of_all_cells_V": {"mean": 0.084, "standard_error": 0.072, "cells": 127, "mean_from_the_stack_with_no_layer": 0.348}, "r2SCAN": {"vacuum_step_hafnia_less_silica_eV": -2.163, "slab_gap_eV": 3.293, "highest_filled_state_shares": {"O": 0.95, "Si": 0.01, "Hf": 0.01, "Al": 0.03, "Ho": 0.0}, "lowest_empty_state_shares": {"O": 0.46, "Si": 0.0, "Hf": 0.53, "Al": 0.0, "Ho": 0.0}, "threshold_shift_V": 1.018, "largest_force_left_eV_per_angstrom": 0.688, "dopants": {"Al": {"effective_coordination_number": 4.0, "oxygen_bond_angstrom": 1.776, "share_of_its_oxygens_on_Si": 0.29, "share_of_its_oxygens_on_Hf": 0.67}, "Ho": {"effective_coordination_number": 4.78, "oxygen_bond_angstrom": 2.249, "share_of_its_oxygens_on_Si": 0.3, "share_of_its_oxygens_on_Hf": 0.7}}, "Si_O_Si_bridges": 44, "oxygens_on_one_Si": 8, "O_O_bonds": 0}, "structure_from_the_learned_potentials": {"cell_angstrom": [10.5, 10.5, 29.0], "elements": "O O O O O O O O O Si O O Si Si O Si Si Si O O O O O O O Si O O O O O Si O O O O O O O O O O Si Si Si O Si O O O Si O O O Si Si O O Si Si Si O Si O Si Si O O Si O Si Si O Hf O O Hf Hf Hf O O Hf Hf O O O O Hf O O O O Hf Hf Hf Hf Hf O O O O Hf Hf O O O Hf O Hf O O O Hf Hf O O Hf O O Hf O Hf O O O Hf Hf O O O O O O Hf O O O O O O O O O O Al O O Al Al Ho O Al O O O Al O O O O O Al O Ho", "tags": "01101110110101000101001000100111001000011100110111111101000100000100111121112212122111121122111111222112222212221121222222121221111122122212111111111111111111111111", "positions_angstrom": [[2.528, 2.356, 7.996], [2.84, 8.233, 11.181], [9.816, 0.456, 10.938], [9.384, 2.866, 5.723], [2.907, 0.388, 11.467], [2.297, 2.932, 12.51], [9.351, 9.602, 13.184], [5.701, 1.542, 8.381], [3.957, 2.421, 10.398], [1.693, 7.54, 10.202], [9.777, 0.232, 5.992], [1.634, 6.184, 11.05], [1.121, 2.605, 8.77], [9.453, 0.741, 12.525], [4.651, 5.591, 5.453], [5.046, 5.304, 8.607], [5.757, 1.38, 6.768], [9.731, 9.593, 10.041], [10.267, 6.33, 7.808], [8.024, 1.444, 12.714], [6.161, 8.542, 8.11], [0.676, 4.146, 8.613], [5.205, 6.087, 12.619], [8.3, 8.687, 6.441], [2.06, 7.514, 8.594], [2.782, 2.344, 6.377], [4.225, 9.159, 12.959], [6.246, 7.569, 5.668], [6.214, 5.723, 7.575], [8.521, 8.836, 10.808], [0.52, 8.656, 10.284], [9.243, 5.479, 11.646], [2.756, 3.814, 5.689], [6.211, 10.37, 6.294], [6.509, 2.125, 10.824], [10.495, 1.789, 7.928], [9.468, 9.701, 8.447], [2.093, 6.323, 6.284], [4.251, 1.66, 6.155], [4.89, 9.322, 10.258], [1.341, 2.131, 10.269], [6.559, 7.258, 10.521], [6.706, 8.83, 6.614], [8.045, 3.649, 6.309], [3.772, 9.539, 11.43], [5.494, 0.811, 12.805], [3.29, 5.213, 6.272], [7.261, 7.864, 12.889], [0.07, 1.633, 13.216], [4.567, 6.716, 9.296], [4.839, 10.37, 13.928], [5.614, 4.082, 9.447], [4.954, 6.046, 18.257], [7.644, 5.396, 12.008], [1.117, 7.121, 7.322], [6.535, 2.006, 12.447], [1.428, 1.684, 5.728], [7.371, 4.934, 5.481], [9.78, 4.975, 8.574], [2.644, 1.997, 11.242], [6.162, 5.963, 5.97], [6.855, 2.518, 6.333], [9.676, 9.382, 6.876], [8.59, 4.231, 7.749], [10.389, 1.69, 6.296], [5.552, 8.01, 9.514], [3.717, 4.89, 7.802], [0.492, 8.458, 6.631], [6.606, 6.638, 12.009], [9.28, 5.425, 10.024], [5.416, 2.486, 9.712], [8.721, 8.304, 12.328], [3.6, 8.929, 23.547], [1.941, 9.55, 18.963], [5.084, 8.874, 18.82], [8.875, 5.614, 16.946], [1.851, 2.528, 23.117], [1.852, 7.777, 23.114], [8.76, 9.356, 19.308], [7.103, 6.488, 23.483], [3.666, 0.632, 14.733], [3.6, 5.113, 22.016], [5.352, 7.776, 23.115], [2.207, 7.616, 18.979], [4.46, 2.297, 19.194], [1.651, 5.56, 16.917], [7.021, 5.161, 19.771], [0.105, 10.364, 22.016], [0.831, 4.406, 14.639], [0.134, 9.692, 19.879], [0.099, 3.679, 23.54], [5.35, 9.244, 21.727], [9.641, 9.457, 15.502], [5.339, 0.388, 19.268], [1.809, 5.69, 19.027], [0.134, 6.266, 15.602], [2.611, 4.125, 15.792], [3.416, 4.663, 19.9], [0.102, 6.49, 23.483], [3.603, 1.239, 23.489], [1.852, 3.993, 21.725], [5.238, 4.1, 18.445], [5.204, 8.933, 16.625], [8.854, 9.248, 21.723], [1.854, 1.266, 21.535], [8.855, 6.518, 21.529], [8.851, 2.526, 23.11], [0.102, 8.931, 23.541], [5.984, 7.14, 19.43], [7.099, 3.677, 23.536], [5.348, 1.265, 21.529], [7.103, 1.238, 23.48], [8.676, 4.542, 18.594], [2.588, 2.433, 19.839], [5.351, 6.516, 21.531], [8.944, 9.963, 17.454], [5.35, 2.527, 23.11], [8.851, 3.996, 21.722], [8.857, 1.268, 21.527], [0.101, 5.112, 22.015], [1.854, 6.515, 21.532], [7.102, 10.361, 22.014], [7.877, 7.671, 19.295], [3.602, 3.68, 23.542], [1.69, 3.592, 18.486], [7.1, 5.113, 22.015], [3.602, 10.362, 22.02], [10.445, 5.198, 19.676], [5.909, 9.771, 14.962], [1.497, 7.192, 14.452], [1.396, 1.188, 18.767], [3.711, 8.021, 15.755], [1.854, 9.241, 21.723], [8.853, 7.78, 23.111], [3.408, 0.066, 19.946], [3.601, 6.488, 23.487], [0.102, 1.238, 23.486], [5.349, 3.994, 21.72], [7.046, 3.388, 17.901], [7.102, 8.929, 23.54], [8.842, 0.707, 15.267], [0.495, 8.005, 16.677], [9.54, 2.772, 17.841], [7.214, 0.012, 19.885], [2.268, 0.591, 15.714], [3.704, 4.87, 14.32], [4.217, 3.736, 16.847], [0.721, 2.371, 17.672], [2.012, 8.432, 15.777], [7.827, 1.454, 16.886], [1.666, 2.193, 16.157], [0.652, 3.289, 13.152], [6.659, 7.684, 16.884], [9.662, 6.968, 12.275], [6.599, 5.46, 15.073], [5.495, 4.792, 13.944], [2.598, 9.936, 17.092], [5.859, 0.456, 17.4], [1.088, 9.92, 15.098], [6.077, 3.281, 13.294], [8.957, 7.471, 15.144], [7.579, 6.55, 15.925], [10.06, 4.29, 12.269], [2.897, 6.52, 12.849]]}, "structure_after_r2SCAN": {"cell_angstrom": [10.5, 10.5, 29.0], "elements": "O O O O O O O O O Si O O Si Si O Si Si Si O O O O O O O Si O O O O O Si O O O O O O O O O O Si Si Si O Si O O O Si O O O Si Si O O Si Si Si O Si O Si Si O O Si O Si Si O Hf O O Hf Hf Hf O O Hf Hf O O O O Hf O O O O Hf Hf Hf Hf Hf O O O O Hf Hf O O O Hf O Hf O O O Hf Hf O O Hf O O Hf O Hf O O O Hf Hf O O O O O O Hf O O O O O O O O O O Al O O Al Al Ho O Al O O O Al O O O O O Al O Ho", "tags": "01101110110101000101001000100111001000011100110111111101000100000100111121112212122111121122111111222112222212221121222222121221111122122212111111111111111111111111", "positions_angstrom": [[2.528, 2.356, 7.996], [2.824, 8.134, 11.197], [9.913, 0.316, 10.911], [9.384, 2.866, 5.723], [2.883, 0.281, 11.423], [2.381, 2.789, 12.529], [9.501, 9.383, 13.121], [5.701, 1.542, 8.381], [4.07, 2.308, 10.453], [1.72, 7.416, 10.199], [9.777, 0.232, 5.992], [1.752, 6.025, 11.0], [1.121, 2.605, 8.77], [9.566, 0.539, 12.499], [4.651, 5.591, 5.453], [5.046, 5.304, 8.607], [5.757, 1.38, 6.768], [9.759, 9.471, 10.013], [10.267, 6.33, 7.808], [8.136, 1.237, 12.702], [6.161, 8.542, 8.11], [0.676, 4.146, 8.613], [5.296, 5.929, 12.554], [8.3, 8.687, 6.441], [2.06, 7.514, 8.594], [2.782, 2.344, 6.377], [4.295, 9.037, 12.871], [6.246, 7.569, 5.668], [6.214, 5.723, 7.575], [8.53, 8.743, 10.782], [0.488, 8.47, 10.283], [9.285, 5.332, 11.626], [2.756, 3.814, 5.689], [6.211, 10.37, 6.294], [6.693, 2.093, 10.71], [10.495, 1.789, 7.928], [9.468, 9.701, 8.447], [2.093, 6.323, 6.284], [4.251, 1.66, 6.155], [4.857, 9.274, 10.206], [1.4, 2.133, 10.269], [6.573, 7.222, 10.511], [6.706, 8.83, 6.614], [8.045, 3.649, 6.309], [3.758, 9.438, 11.388], [5.667, 0.579, 12.55], [3.29, 5.213, 6.272], [7.369, 7.694, 12.881], [0.194, 1.42, 13.163], [4.564, 6.702, 9.307], [5.036, 10.225, 13.755], [5.595, 4.082, 9.469], [5.406, 5.301, 17.827], [7.683, 5.262, 11.942], [1.117, 7.121, 7.322], [6.68, 1.825, 12.309], [1.428, 1.684, 5.728], [7.371, 4.934, 5.481], [9.78, 4.975, 8.574], [2.712, 1.899, 11.217], [6.162, 5.963, 5.97], [6.855, 2.518, 6.333], [9.676, 9.382, 6.876], [8.59, 4.231, 7.749], [10.389, 1.69, 6.296], [5.564, 7.982, 9.5], [3.717, 4.89, 7.802], [0.492, 8.458, 6.631], [6.673, 6.524, 11.957], [9.296, 5.391, 10.019], [5.493, 2.473, 9.708], [8.802, 8.137, 12.258], [3.73, 7.941, 23.259], [1.951, 8.574, 18.402], [5.254, 8.078, 18.486], [9.119, 5.117, 16.756], [1.981, 1.541, 22.829], [1.981, 6.79, 22.827], [8.866, 8.464, 18.982], [7.232, 5.5, 23.196], [3.914, 0.574, 14.55], [3.73, 4.126, 21.729], [5.481, 6.789, 22.828], [2.565, 6.793, 18.837], [4.545, 1.476, 18.973], [1.89, 4.89, 16.834], [7.125, 4.272, 19.586], [0.234, 9.376, 21.728], [0.906, 4.049, 14.569], [0.263, 8.747, 19.566], [0.228, 2.691, 23.253], [5.48, 8.256, 21.44], [9.997, 9.066, 15.336], [5.439, -0.456, 19.044], [2.016, 4.885, 18.944], [0.425, 5.738, 15.586], [2.838, 3.57, 15.519], [3.748, 4.097, 19.633], [0.232, 5.502, 23.195], [3.732, 0.251, 23.202], [1.981, 3.005, 21.437], [5.385, 3.335, 18.247], [5.423, 8.435, 16.287], [8.983, 8.26, 21.436], [1.983, 0.278, 21.247], [8.984, 5.531, 21.241], [8.981, 1.539, 22.822], [0.232, 7.943, 23.253], [6.054, 6.345, 19.26], [7.228, 2.69, 23.248], [5.478, 0.277, 21.241], [7.232, 0.25, 23.192], [8.801, 3.935, 18.352], [2.648, 1.249, 19.5], [5.481, 5.528, 21.244], [9.123, 9.323, 17.243], [5.479, 1.54, 22.822], [8.98, 3.008, 21.434], [8.986, 0.28, 21.24], [0.23, 4.125, 21.727], [1.983, 5.527, 21.244], [7.231, 9.373, 21.726], [7.966, 6.749, 18.977], [3.731, 2.692, 23.255], [1.836, 2.744, 18.483], [7.23, 4.125, 21.727], [3.731, 9.374, 21.733], [10.566, 4.417, 19.442], [6.097, 9.598, 14.773], [1.642, 6.776, 14.384], [1.418, 0.287, 18.251], [4.036, 7.502, 15.203], [1.984, 8.254, 21.435], [8.982, 6.792, 22.824], [3.442, -0.826, 19.588], [3.731, 5.5, 23.199], [0.231, 0.25, 23.199], [5.478, 3.006, 21.433], [7.192, 2.739, 17.582], [7.231, 7.941, 23.252], [9.281, 0.331, 15.226], [1.022, 7.698, 16.747], [9.674, 2.195, 17.656], [7.327, -0.954, 19.638], [2.591, 0.167, 15.561], [3.886, 4.585, 14.198], [4.308, 3.057, 16.656], [0.83, 1.753, 17.415], [2.386, 8.012, 15.504], [8.0, 0.83, 16.752], [1.824, 1.712, 15.946], [0.692, 3.078, 13.04], [7.008, 7.397, 16.478], [9.736, 6.81, 12.217], [6.89, 5.133, 14.828], [5.657, 4.572, 13.8], [3.142, 9.351, 16.751], [6.075, -0.172, 17.257], [1.439, 9.488, 14.896], [6.144, 3.044, 13.164], [9.37, 7.057, 15.079], [7.905, 6.15, 15.702], [10.087, 4.111, 12.217], [3.071, 6.303, 12.769]]}, "notes_on_the_results": {"known_limit": "Where our DFT code holds a lanthanide's 4f shell in the core, it uses pslibrary's PAW files with an added f projector. That projector was set by agreement with VASP, so a repeat in VASP isn't wholly independent. "}, "run_times": ["melt and quench of 2 cells with the learned potential PET-MAD, 64 runs (164 atoms): 3,241 to 6,886 s each on 4 vCPUs (AMD EPYC, Intel Xeon).", "r²SCAN relaxation in our DFT code, 128 runs (164 atoms): 120 to 968 s each on 16 vCPUs (AMD EPYC, Intel Xeon).", "HSE06 single point in our DFT code, 4 runs (164 atoms): 566 to 756 s each on 16 vCPUs (AMD EPYC, Intel Xeon)."]}